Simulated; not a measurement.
{"fragment": "Cl", "formula": "Cl", "face": "TaSi₂(10-12)", "about": "Part of a network of reactions for the thermal atomic layer deposition of TaSi2 on itself. The slab was cut from the crystal at rev-vdW-DF2's lattice (a = 4.800, c = 6.586 Å), and is 7.6 Å thick, with its lowest 52% of atoms held and Si outermost. In rev-vdW-DF2 it had the lowest surface energy of 24 endings of 6 low-index faces that aren't polar, each in its smallest cell, at chemical potentials midway between those of the film's equilibria with its two neighbouring solids. In rev-vdW-DF2's tests of this slab with Cl, CO and an adatom, a finer k-mesh than the energies' moved an energy of adsorption by up to 0.009 eV (0.6%), a wider cell (where the site was the same) by 0.01 eV (0.7%), and more held layers by 0.06 eV (3.8%), where the percentages are of those energies' mean size.", "method": "Plane-wave PAW DFT. rev-vdW-DF2 made the structures and vibrations, from starts that learned potentials proposed, and r²SCAN+rVV10, optB88-vdW and RPBE are single points on those structures. optB88-vdW is close kin to rev-vdW-DF2, so their agreement shows little, and RPBE has no dispersion, so it binds large fragments too weakly. A star marks what is adsorbed. Each fragment is alone in its cell on a clean face, where a film that grows is crowded and rough. Energies are electronic, with no zero-point energy unless they say so. The slab is Ta27Si60, with its lowest 45 atoms held, in a cell of 1.53 nm² by 22.5 Å, with a dipole correction. Its k-mesh is 2×2 shifted for structures and 3×3 shifted for energies, which are extrapolated from a Gaussian smearing of 0.2 eV. Each energy had a search for lower electronic states. rev-vdW-DF2's also tested for a magnet, and the other methods have spin only where it found one. Free molecules and solids were relaxed in rev-vdW-DF2 too, in cells and meshes of their own, and each method has one cutoff for them and the slab. Atoms count as bonded within 1.22 times the sum of their covalent radii plus 0.1 Å, and hollows of different stacking aren't told apart. Wavenumbers are with the slab held still, so by the reduced mass the stretch of a bond to one of its atoms is too low, by up to about half where that atom is much the lighter.", "search": "The learned potential PET-MAD relaxed 32 starts, which were made by docking it at random sites. Another learned potential relaxed 48 more starts. DFT relaxed 3 of the proposed structures.", "known_errors": ["Against 9 binding energies of H, O and small molecules on Ru, Rh and Ir, derived from measurements, the mean absolute error was 0.33 eV (29% of the mean size) in rev-vdW-DF2, 0.49 (43%) in r²SCAN+rVV10, 0.33 (29%) in optB88-vdW and 0.29 (25%) in RPBE. In rev-vdW-DF2, all of them were too strong. RPBE's error is mostly that of NH₃ and two alkanes, which it binds too weakly or not at all. In rev-vdW-DF2, 7 differences between them of over 0.2 eV (0.61 on average) were 25% off, and 100% had the right sign. So rev-vdW-DF2 missed our pass mark (0.2 eV and 25%, with differences under 50% off and 85% right in sign). Trends between faces are barely tested. No measured case had a halogen, a precursor or a large ligand, or was on Mo or a compound.", "A random 75 early fragments were searched again, about three times as hard and from another seed. In rev-vdW-DF2 that found a state over 0.1 eV lower (3% of a mean formation energy) in 6 of them, by at most 0.8 eV. The larger ones among them had had about 50 to 65 starts on PET-MAD, where later ones have 112."], "adsorption_energy_eV": {"reaction": "Cl(g) → Cl*", "unpaired_electrons_in_the_gas": 1, "rev-vdW-DF2": -3.62, "r²SCAN+rVV10": -3.72, "optB88-vdW": -3.57, "RPBE": -3.11, "range": "0.61 eV, 17% of their mean size (0.15 eV without RPBE)", "signs": "agree"}, "formation_energy_eV": {"reaction": "HCl(g) → Cl* + 0.5 H2(g)", "rev-vdW-DF2": -1.35, "r²SCAN+rVV10": -1.45, "optB88-vdW": -1.37, "RPBE": -0.91, "range": "0.54 eV, 43% of their mean size (0.10 eV without RPBE)", "signs": "agree"}, "desorption": {"about": "Whole, by detailed balance with an ideal gas, assuming that every collision sticks with no barrier, on 15 sites a nm². It may react sooner. The adsorbate's atoms vibrate harmonically on a rigid slab, with imaginary modes and those under 50 cm⁻¹ raised to that, which understates the entropy of what is loosely bound.", "°C": [200, 300, 400], "rev-vdW-DF2_zero_point_change_on_adsorbing_eV": 0.03, "free_energy_of_adsorption_at_10_Pa_eV": {"rev-vdW-DF2": [-2.61, -2.4, -2.19], "r²SCAN+rVV10": [-2.71, -2.5, -2.29], "optB88-vdW": [-2.55, -2.34, -2.14], "RPBE": [-2.09, -1.88, -1.68]}, "log10_rate_constant_per_s": {"rev-vdW-DF2": [-23.7, -17.0, -12.3], "r²SCAN+rVV10": [-24.7, -17.9, -13.1], "optB88-vdW": [-23.1, -16.5, -11.9], "RPBE": [-18.2, -12.5, -8.5], "range": [6.5, 5.4, 4.6], "range_without_RPBE": [1.6, 1.4, 1.2]}}, "in_rev-vdW-DF2": {"bonded": "Cl to 1 Si and 1 Ta", "bonds_to_the_slab_Å": {"Cl1–Si(s)": [2.21], "Cl1–Ta(s)": [2.62]}, "bader_charge_e": -0.7, "work_function_eV": {"clean": 4.94, "with_it": 4.86}, "d_band_centre_of_the_bonded_atoms_when_clean_eV": 0.62, "largest_move_of_a_slab_atom_Å": 0.2, "wavenumbers_cm-1": "99 159 262", "poses_and_their_eV_above_it_on_the_structures_mesh": [["Cl to 1 Si and 1 Ta", 0.0], ["Cl to 1 Si and 1 Ta", 0.05], ["Cl to 1 Si", 0.35]], "structure_Å": "Cl1 0.00 0.00 1.52; Ta(s) 1.27 0.30 -0.75; Si(s) -1.14 -0.98 -0.10"}, "run_times": ["a search for a fragment's poses with the learned potential PET-MAD (88 atoms): 91 s on 16 vCPUs (AMD EPYC).", "relaxations with a learned potential, and not DFT (88 atoms): 3 s on one shared H100.", "rev-vdW-DF2 relaxation of a slab, 4 runs (87 to 88 atoms): 36 to 149 s each on 16 vCPUs (AMD EPYC).", "rev-vdW-DF2 single point on a slab, with a search for lower electronic states, 3 runs (87 to 88 atoms): 24 to 397 s each on 16 vCPUs (AMD EPYC).", "r²SCAN+rVV10 single point on a slab, with a search for lower electronic states, 2 runs (87 to 88 atoms): 109 to 272 s each on 16 vCPUs (AMD EPYC).", "optB88-vdW single point on a slab, with a search for lower electronic states, 2 runs (87 to 88 atoms): 45 to 102 s each on 16 vCPUs (AMD EPYC).", "RPBE single point on a slab, with a search for lower electronic states, 2 runs (87 to 88 atoms): 39 to 73 s each on 16 vCPUs (AMD EPYC).", "rev-vdW-DF2 force constants of an adsorbate by finite differences in the DFT code (88 atoms): 165 s on 16 vCPUs (AMD EPYC)."]}